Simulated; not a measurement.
{"material": "amorphous SiO₂/largely crystalline HfO₂ with an oxide layer of 75% Ti and 25% Ho", "family": "dipole layers between amorphous silica and largely crystalline hafnia", "design": {"dopant": "Ho", "codopant": "Ti", "share": 75}, "added_cations_1e14_per_cm2": {"Ho": 1.81, "Ti": 5.44}, "method": "Learned potentials made this structure. NEP89 quenched the two films, and PET-MAD relaxed them, and then, with every mass set to 25 u, melted the middle of the stack at 5000 K, held it at 3200 K for 4.5 ps, cooled it to 1400 K in 9 ps and then to 100 K, and relaxed it. r²SCAN in our DFT code at 500 eV (PAW, Γ point, dipole correction) then relaxed it for up to 12 steps, towards 0.12 eV/Å. Atoms tagged 0 stayed where the potentials put them, and those tagged 2 moved as one body. The undoped stacks' and crystalline oxides' values were calculated beforehand in our DFT code, with the same PAW files. A threshold shift is the vacuum step of a blank, which is the same stack with a layer of HfO₂, less this stack's. The learned potential is poor for open 4f shells, so it melted Y in place of Ho, and only the DFT relaxation tells the two apart. There Ho is trivalent, with its 4f electrons held in the core, so their levels are left out of the gap.", "check_against_measurements": "This method missed its check: for six elements, differences between mean shifts were 0.32 V off, where 0.25 was allowed and predicting no change gives 0.44. That supports a large change's direction, and not its size. The other quantities are unchecked. No measured shift was compared for Ho. Measured with Ti alone, in other stacks: about +0.25 V for 1 nm of its oxide (Maeng et al., Applied Physics Letters 96, 082905, 2010).", "limits": "There is no silicon channel, gate metal or fixed charge, and the layer was put at the interface by hand. The potentials have no explicit long-range electrostatics. PET-MAD's energies favour large dipoles more than r²SCAN's do, so it probably exaggerates differences between layers. The slab's free faces can set its gap. The melt's height is fixed by an assumed volume for each oxide, which the added thickness mostly repeats.", "note": "This is one small glass. Its step scatters from glass to glass by 0.6 to 1.2 V, depending on the layer, so only the mean of many is a prediction. A state's shares are as our DFT code divides it among the atoms, and another division would give other shares.", "caution": "Some of these results are doubtful; see the notes after them.", "zero_of_the_shifts": "The blank only adds HfO₂ to HfO₂, which should shift nothing, yet its vacuum step lies 0.26 ± 0.05 V from that of the stack with no layer, for an unknown cause. So the zero of these shifts is unsure by about that much, and those from the blank were mostly more negative than the measured ones. This layer's mean shift is negative from the blank and positive from the stack with no layer, so the calculation doesn't show which way it moves a threshold.", "threshold_shift_of_all_cells_V": {"mean": -0.212, "standard_error": 0.063, "cells": 127, "mean_from_the_stack_with_no_layer": 0.057}, "r2SCAN": {"vacuum_step_hafnia_less_silica_eV": -1.824, "slab_gap_eV": 3.207, "highest_filled_state_shares": {"O": 0.94, "Si": 0.0, "Hf": 0.05, "Ti": 0.0, "Ho": 0.01}, "lowest_empty_state_shares": {"O": 0.19, "Si": 0.01, "Hf": 0.01, "Ti": 0.78, "Ho": 0.0}, "threshold_shift_V": 0.047, "largest_force_left_eV_per_angstrom": 0.093, "dopants": {"Ho": {"effective_coordination_number": 6.57, "oxygen_bond_angstrom": 2.313, "share_of_its_oxygens_on_Si": 0.2, "share_of_its_oxygens_on_Hf": 0.87}, "Ti": {"effective_coordination_number": 4.05, "oxygen_bond_angstrom": 1.87, "share_of_its_oxygens_on_Si": 0.43, "share_of_its_oxygens_on_Hf": 0.61}}, "Si_O_Si_bridges": 40, "oxygens_on_one_Si": 16, "O_O_bonds": 0}, "structure_from_the_learned_potentials": {"cell_angstrom": [10.5, 10.5, 30.0], "elements": "O O Si O Si Si Si O O O O Si O O O O O O O Si O Si O Si O Si Si O O Si O Si O O O O O Si O O Si O Si Si O O Si O O O O Si Si O O O Si O Si O O O O O O O O Si O Si Si O O O O O Hf O O Hf Hf Hf O O Hf O O O O O Hf O O Hf Hf Hf Hf O O O O O Hf O Hf O O O Hf O O O O O O O Hf Hf Hf Hf Hf O Hf Hf O O O O O O Hf O O Hf O O O Hf O O Hf O O O O O O Ti Ti O Ti O O Ho O O Ho O Ti O Ti O Ti O O O O", "tags": "10101110010010010110101010010010010000111011101000000100111001110110001011212111111121122221121212111121122121122222111111212111111121111221111111111111111111111111111", "positions_angstrom": [[3.515, 1.401, 10.33], [4.858, 1.587, 7.967], [4.955, 6.795, 9.797], [4.294, 5.002, 7.045], [0.406, 4.426, 11.936], [3.979, 0.842, 11.765], [8.917, 0.307, 16.084], [9.667, 4.363, 6.45], [8.791, 8.791, 8.593], [0.957, 3.4, 13.053], [9.619, 6.216, 8.113], [8.195, 3.984, 7.07], [3.096, 6.48, 13.055], [8.882, 0.385, 5.498], [7.023, 5.058, 6.714], [9.764, 3.795, 10.913], [2.601, 3.229, 6.234], [6.349, 8.062, 18.946], [7.466, 2.277, 10.702], [2.325, 1.642, 6.335], [8.902, 9.422, 15.246], [7.65, 1.052, 6.344], [3.361, 9.215, 14.786], [9.894, 7.629, 8.849], [5.851, 8.35, 12.991], [5.708, 5.776, 7.302], [1.197, 8.036, 6.574], [8.961, 8.004, 12.982], [0.794, 8.129, 8.171], [0.125, 5.529, 7.019], [5.839, 7.885, 10.501], [8.999, 10.402, 8.599], [2.305, 1.253, 7.938], [3.994, 3.987, 12.523], [0.942, 1.291, 5.592], [7.701, 0.554, 7.896], [5.988, 5.991, 8.89], [3.509, 1.893, 8.844], [6.787, 10.102, 10.953], [5.39, 1.628, 12.136], [3.21, 5.34, 11.924], [0.524, 9.231, 5.721], [5.719, 9.05, 11.572], [1.419, 1.123, 16.696], [10.235, 5.791, 12.499], [8.339, 3.732, 8.667], [8.707, 7.937, 14.586], [3.242, 3.494, 8.854], [4.696, 9.592, 7.41], [5.389, 7.23, 6.641], [7.774, 2.646, 6.291], [4.857, 0.524, 6.709], [4.173, 8.086, 7.318], [7.107, 4.616, 10.972], [3.883, 7.493, 8.812], [3.593, 0.827, 5.726], [8.259, 3.693, 10.285], [10.418, 0.923, 16.096], [10.219, 7.376, 12.129], [1.544, 5.079, 7.679], [6.196, 0.616, 5.811], [6.804, 3.333, 13.365], [1.799, 4.942, 11.213], [10.063, 7.515, 10.495], [0.556, 6.672, 5.953], [9.117, 0.404, 10.154], [9.954, 9.49, 19.536], [10.387, 0.167, 6.078], [2.803, 8.039, 6.457], [2.924, 4.26, 7.449], [7.885, 0.744, 11.18], [10.269, 0.291, 7.689], [3.269, 4.261, 19.813], [8.4, 1.163, 21.645], [6.032, 4.508, 22.678], [1.449, 2.234, 17.867], [1.757, 6.254, 23.655], [4.991, 6.284, 21.036], [4.913, 1.292, 17.292], [1.872, 6.141, 19.57], [5.646, 6.113, 18.847], [2.703, 2.893, 13.926], [4.198, 3.962, 17.323], [2.433, 7.874, 20.463], [9.442, 1.005, 23.432], [6.296, 1.441, 19.251], [0.444, 1.177, 20.26], [6.03, 1.007, 22.685], [8.228, 2.755, 23.779], [3.086, 8.006, 23.616], [6.92, 6.26, 22.06], [1.011, 8.121, 12.816], [6.332, 6.159, 17.063], [1.757, 9.751, 23.658], [3.921, 8.08, 21.743], [6.92, 2.756, 22.06], [1.607, 2.688, 19.814], [8.226, 6.25, 23.775], [8.405, 7.993, 21.691], [7.583, 6.152, 20.048], [8.904, 7.875, 17.55], [1.451, 7.886, 18.202], [9.444, 4.506, 23.42], [3.308, 1.372, 19.81], [4.684, 2.752, 18.912], [3.082, 1.003, 23.606], [0.005, 2.747, 22.716], [3.787, 9.33, 18.807], [6.92, 9.757, 22.063], [8.43, 4.324, 21.609], [2.496, 5.965, 21.779], [8.225, 9.751, 23.785], [0.004, 6.253, 22.719], [0.004, 9.751, 22.728], [6.029, 8.007, 22.687], [0.717, 4.5, 24.492], [3.982, 4.506, 21.804], [4.016, 1.018, 21.797], [3.118, 8.384, 17.056], [9.172, 4.758, 19.615], [0.035, 6.801, 17.146], [10.228, 6.583, 19.463], [9.442, 8.006, 23.428], [8.486, 8.055, 19.449], [3.084, 4.507, 23.604], [4.021, 6.939, 15.684], [2.613, 9.902, 21.818], [5.024, 9.774, 21.096], [7.873, 1.409, 15.425], [0.604, 4.386, 20.13], [5.404, 8.309, 14.905], [5.042, 2.788, 21.16], [0.717, 1.006, 24.502], [9.007, 0.768, 19.672], [6.244, 4.097, 18.969], [1.555, 5.358, 17.601], [2.458, 1.54, 15.5], [1.756, 2.752, 23.653], [0.716, 8.0, 24.5], [7.486, 9.854, 20.081], [5.617, 9.971, 18.678], [5.119, 9.305, 16.7], [8.911, 2.78, 19.057], [2.554, 2.75, 21.819], [1.476, 7.515, 15.689], [9.5, 6.68, 15.295], [4.263, 9.771, 11.575], [2.302, 7.801, 14.096], [6.669, 1.469, 13.949], [8.35, 0.416, 17.627], [5.927, 3.478, 11.926], [9.074, 5.178, 17.579], [4.822, 2.163, 14.734], [1.673, 9.756, 19.602], [7.447, 4.117, 15.793], [2.644, 4.485, 15.119], [7.411, 2.666, 17.413], [7.218, 7.382, 14.991], [4.324, 0.706, 15.637], [4.251, 5.764, 10.784], [7.838, 5.74, 16.195], [2.03, 10.221, 17.216], [3.204, 5.242, 16.621], [3.72, 6.603, 18.278], [5.772, 10.423, 14.556], [2.889, 1.191, 12.845], [8.003, 0.86, 12.793]]}, "structure_after_r2SCAN": {"cell_angstrom": [10.5, 10.5, 30.0], "elements": "O O Si O Si Si Si O O O O Si O O O O O O O Si O Si O Si O Si Si O O Si O Si O O O O O Si O O Si O Si Si O O Si O O O O Si Si O O O Si O Si O O O O O O O O Si O Si Si O O O O O Hf O O Hf Hf Hf O O Hf O O O O O Hf O O Hf Hf Hf Hf O O O O O Hf O Hf O O O Hf O O O O O O O Hf Hf Hf Hf Hf O Hf Hf O O O O O O Hf O O Hf O O O Hf O O Hf O O O O O O Ti Ti O Ti O O Ho O O Ho O Ti O Ti O Ti O O O O", "tags": "10101110010010010110101010010010010000111011101000000100111001110110001011212111111121122221121212111121122121122222111111212111111121111221111111111111111111111111111", "positions_angstrom": [[3.51, 1.414, 10.331], [4.858, 1.587, 7.967], [4.95, 6.785, 9.798], [4.294, 5.002, 7.045], [0.358, 4.448, 11.91], [3.983, 0.827, 11.746], [8.988, 0.482, 15.978], [9.667, 4.363, 6.45], [8.791, 8.791, 8.593], [0.899, 3.388, 13.002], [9.619, 6.216, 8.113], [8.195, 3.984, 7.07], [3.065, 6.462, 13.029], [8.882, 0.385, 5.498], [7.023, 5.058, 6.714], [9.711, 3.816, 10.913], [2.601, 3.229, 6.234], [6.248, 8.144, 18.95], [7.449, 2.246, 10.685], [2.325, 1.642, 6.335], [9.017, 9.55, 15.208], [7.65, 1.052, 6.344], [3.341, 9.276, 14.821], [9.894, 7.629, 8.849], [5.67, 8.284, 13.038], [5.708, 5.776, 7.302], [1.197, 8.036, 6.574], [9.008, 8.098, 12.936], [0.794, 8.129, 8.171], [0.125, 5.529, 7.019], [5.838, 7.845, 10.542], [8.999, 10.402, 8.599], [2.305, 1.253, 7.938], [3.917, 3.96, 12.487], [0.942, 1.291, 5.592], [7.701, 0.554, 7.896], [5.988, 5.991, 8.89], [3.509, 1.893, 8.844], [6.822, 10.034, 11.073], [5.392, 1.601, 12.123], [3.168, 5.333, 11.89], [0.524, 9.231, 5.721], [5.691, 9.006, 11.615], [1.39, 1.218, 16.613], [10.212, 5.818, 12.498], [8.339, 3.732, 8.667], [8.783, 8.074, 14.54], [3.242, 3.494, 8.854], [4.696, 9.592, 7.41], [5.389, 7.23, 6.641], [7.774, 2.646, 6.291], [4.857, 0.524, 6.709], [4.173, 8.086, 7.318], [7.048, 4.586, 10.939], [3.883, 7.493, 8.812], [3.593, 0.827, 5.726], [8.219, 3.673, 10.276], [10.447, 1.179, 15.856], [10.242, 7.398, 12.107], [1.544, 5.079, 7.679], [6.196, 0.616, 5.811], [6.763, 3.347, 13.334], [1.749, 4.957, 11.183], [10.09, 7.522, 10.482], [0.556, 6.672, 5.953], [9.104, 0.39, 10.16], [9.887, 9.524, 19.486], [10.387, 0.167, 6.078], [2.803, 8.039, 6.457], [2.924, 4.26, 7.449], [7.886, 0.727, 11.21], [10.269, 0.291, 7.689], [3.24, 4.334, 19.706], [8.344, 1.255, 21.551], [5.986, 4.599, 22.577], [1.42, 2.342, 17.774], [1.711, 6.345, 23.554], [4.936, 6.368, 20.923], [4.586, 1.237, 17.252], [1.83, 6.213, 19.506], [5.573, 6.206, 18.715], [2.632, 2.884, 13.846], [4.155, 4.054, 17.2], [2.296, 7.953, 20.442], [9.396, 1.096, 23.331], [6.325, 1.562, 18.898], [0.434, 1.239, 20.175], [5.984, 1.098, 22.584], [8.182, 2.846, 23.678], [3.041, 8.097, 23.515], [6.874, 6.351, 21.958], [1.044, 8.126, 12.789], [6.167, 6.461, 16.885], [1.711, 9.842, 23.557], [3.853, 8.18, 21.624], [6.875, 2.848, 21.959], [1.583, 2.77, 19.718], [8.18, 6.341, 23.674], [8.346, 8.081, 21.592], [7.515, 6.222, 19.957], [8.746, 7.819, 17.468], [1.368, 7.948, 18.159], [9.398, 4.597, 23.319], [3.293, 1.468, 19.719], [4.672, 2.813, 18.726], [3.037, 1.095, 23.505], [-0.04, 2.839, 22.615], [3.654, 9.379, 18.781], [6.874, 9.849, 21.962], [8.374, 4.427, 21.528], [2.458, 6.026, 21.682], [8.18, 9.843, 23.684], [-0.041, 6.344, 22.618], [-0.042, 9.842, 22.627], [5.984, 8.098, 22.586], [0.671, 4.592, 24.391], [3.941, 4.581, 21.694], [3.97, 1.121, 21.697], [3.012, 8.474, 17.016], [9.152, 4.851, 19.582], [-0.002, 6.853, 17.097], [10.164, 6.652, 19.37], [9.396, 8.097, 23.327], [8.402, 8.137, 19.372], [3.039, 4.598, 23.503], [3.876, 6.968, 15.586], [2.585, 9.998, 21.722], [4.986, 9.882, 20.972], [7.852, 1.546, 15.418], [0.59, 4.473, 20.085], [5.404, 8.252, 14.981], [5.055, 2.868, 20.994], [0.671, 1.097, 24.4], [8.997, 0.846, 19.575], [6.237, 4.211, 18.743], [1.464, 5.407, 17.524], [2.467, 1.565, 15.44], [1.71, 2.844, 23.552], [0.67, 8.091, 24.399], [7.419, 9.98, 19.975], [5.484, 10.041, 18.64], [5.067, 9.286, 16.726], [8.936, 2.885, 19.079], [2.543, 2.836, 21.731], [1.422, 7.602, 15.654], [9.511, 6.769, 15.244], [4.259, 9.762, 11.52], [2.326, 7.822, 14.08], [6.635, 1.47, 13.949], [8.578, 0.578, 17.552], [5.887, 3.469, 11.904], [8.949, 5.154, 17.529], [4.849, 2.151, 14.686], [1.584, 9.823, 19.543], [7.322, 4.374, 15.695], [2.541, 4.482, 15.048], [7.604, 2.938, 17.336], [7.29, 7.564, 14.926], [4.29, 0.685, 15.551], [4.218, 5.745, 10.756], [7.77, 5.953, 16.166], [1.816, 10.274, 17.196], [3.098, 5.291, 16.508], [3.63, 6.677, 18.207], [5.822, 10.391, 14.577], [2.9, 1.149, 12.848], [8.028, 0.911, 12.811]]}, "notes_on_the_results": {"known_limit": "Where our DFT code holds a lanthanide's 4f shell in the core, it uses pslibrary's PAW files with an added f projector. That projector was set by agreement with VASP, so a repeat in VASP isn't wholly independent. "}, "run_times": ["melt and quench of 2 cells with the learned potential PET-MAD, 64 runs (167 atoms): 1,998 to 6,622 s each on 4 vCPUs (AMD EPYC, Intel Xeon).", "r²SCAN relaxation in our DFT code, 128 runs (167 atoms): 124 to 1,223 s each on 16 vCPUs (AMD EPYC, Intel Xeon).", "HSE06 single point in our DFT code, 4 runs (167 atoms): 518 to 1,206 s each on 16 vCPUs (AMD EPYC, Intel Xeon)."]}